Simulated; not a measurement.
{"formula": "Li2Ba3Cd2As4", "space_group": "P-3m1", "property": "orbital make-up of the electronic states", "method": {"name": "r²SCAN+rVV10, with Löwdin's projections of the states", "program": "our DFT code", "known_error": "In our tests on 61 crystals, our DFT code and VASP agreed within 0.05 eV on a centre and 1 point on a share nine times in ten, but another choice of orbitals often changes a share by 10 to 60% of itself, and typically moves a centre by 0.1 eV, or by 0.3 for an early metal's d and 0.7 for a metal's p."}, "notes": ["Our DFT code projects the states on free atoms' orbitals, made orthogonal by Löwdin's method, and our own script averages over energy, so counts and shares are approximate.", "A shell's centre is the mean energy of the middle 80% of its filled states, over all its element's atoms, and its marks are the means around their 10% and 90% points. Its count includes its share of the bonds, so a formally empty shell has one too.", "In our tests against measurement (in arXiv:1505.05245 and arXiv:2007.11150), r²SCAN put the d states of Zn and Cd 1.6 to 3.2 eV too high.", "Energies are from the valence-band top, and states are counted down to −17 eV. A shell may have gaps between its marks, so its centre is a mean and needn't be a level. Weight in a distant band can pull a mark far out, and the centre too.", "The shares of the highest filled and the lowest empty state are means over any states that are degenerate with them. Those within 0.3 eV can differ, since a flatter band nearby can outweigh that state.", "The empty d shell of Ba is projected on for the shares, and not for the counts.", "The d shell of Ba is wide enough to take in part of the neighbours' states, so its weight in the filled states can be too high.", "These states are calculated without spin–orbit coupling, which would split Ba 5p."], "caution": "Some of these results are doubtful; see the notes after them.", "structure": {"cell": {"a": 4.563, "c": 16.489}, "sites": [["Li", "2d", "1/3", "2/3", 0.1346], ["Ba", "1a", 0, 0, 0], ["Ba", "2c", 0, 0, 0.2691], ["Cd", "2d", "1/3", "2/3", 0.5605], ["As", "2d", "1/3", "2/3", 0.3902], ["As", "2d", "1/3", "2/3", 0.8658]], "relaxed_in": "r²SCAN+rVV10", "starting_structure": "a calculated one from the Alexandria database"}, "values": {"filled_shells": {"Ba 5p": {"electrons_per_atom": 6.0, "centre_eV": -13.16, "lower_mark_eV": -13.4, "upper_mark_eV": -12.5}, "Cd 4d": {"electrons_per_atom": 10.0, "centre_eV": -8.72, "lower_mark_eV": -9.1, "upper_mark_eV": -8.3}, "As 4s": {"electrons_per_atom": 1.8, "centre_eV": -9.71, "lower_mark_eV": -11.3, "upper_mark_eV": -7.8}, "As 4p": {"electrons_per_atom": 4.9, "centre_eV": -1.51, "lower_mark_eV": -3.8, "upper_mark_eV": -0.6}}, "shares_within_0.3_eV_of_the_valence_band_top_percent": {"As 4p": 87, "Ba 5d": 7, "Cd 4d": 1, "the rest": 5}, "shares_within_0.3_eV_of_the_conduction_band_bottom_percent": {"As 4s": 13, "As 4p": 8, "Ba 5d": 7, "the rest": 72}, "shares_of_the_highest_filled_state_percent": {"As 4p": 94, "Cd 4d": 1, "the rest": 4}, "shares_of_the_lowest_empty_state_percent": {"As 4s": 15, "Ba 5d": 5, "the rest": 79}}, "ground_state": {"method": "r²SCAN+rVV10", "program": "our DFT code", "energy_above_hull_meV_per_atom": 28, "magnetic_order": "none"}, "notes_on_the_results": {"notes": ["The highest energy at which Ba 5p holds most of the states is −12.84 eV, and the next band begins 1.80 eV above that.", "The rest of the states lies in shells that aren't named, such as most elements' outer s, or in no orbital, as between the atoms. At the conduction-band bottom it is so large that the named shells are a poor description. Most metals' empty p shells aren't projected on, so their neighbours' counts and shares take in part of that weight.", "The remaining notes are on the crystal's structure and ground state.", "At its size, the gap in r²SCAN+rVV10 is typically 20 to 40% too narrow, by our tests, and can be under half the real one."]}, "run_times": {"this_property": ["Our DFT code, r²SCAN+rVV10 single point with density of states, 2 runs (11 atoms, 192 k-points, 784-point k-mesh for the density of states): 11 to 42 s each on 16 vCPUs.", "Of these, the runs added for the analysis of the shells (methods run: r²SCAN+rVV10) used 2.9 vCPU-minutes.", "Of these, the runs added for the analysis of the band edges (methods run: r²SCAN+rVV10) used 11 vCPU-minutes.", "A calculation may also rest on runs that weren't added for it."]}}